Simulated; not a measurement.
{"material": "amorphous Hf₀.₅Ti₀.₅O₁.₇₁N₀.₁₉ on 4H-SiC", "family": "amorphous insulators on GaN and silicon carbide", "design": {"channel": "4H-SiC", "host": "Hf", "guest": "Ti", "share": 0.5, "nitrogen": 0.1}, "what": "one periodic stack of amorphous Hf₀.₅Ti₀.₅O₁.₇₁N₀.₁₉ and 4H-SiC(0001), with two interfaces", "formula": "Hf17Ti17C120H24N8O68Si120", "method": "Quenched from the melt with the learned potential PET-MAD, and partly relaxed in r²SCAN with the channel's inner planes held. The barriers use this stack's line-up, HSE06 edges for the channel, and dielectric-dependent PBE0 edges for the vibrating glass. The channel is two mirrored halves, whose backs are capped with hydrogen and face each other across a gap.", "check_against_measurements": {"summary": "Barriers for holes were compared with 18 photoemission values from three groups, mostly of simple oxides on GaN. A change of insulator within one group's values was 0.63 eV off, against 1.03 eV for predicting no change, but among the metal oxides alone it was hardly better than predicting no change. Barriers for electrons failed the same check (1.6 eV off, no better than no change), and oxynitrides, the interface's own dipole and the other properties are unchecked.", "properties": {"barrier for holes": {"bar": "missed, with an error in a change of 0.63 eV, where 0.5 was allowed and predicting no change gives 1.03", "least_change_taken_as_resolved": "0.65 eV"}}, "failed": {"barrier for electrons": "an error in a change of 1.63 eV, against a bar of 0.50 and 1.60 for predicting no change"}}, "known_limit": "Against 12 measured cases on GaN and SiC, ten of this method's conduction edges were within about 0.8 eV, as often high as low. MgO's was about 3 eV too low, and that of an oxide of Al and Ti 1.5 eV too high. So a change in the barrier for electrons between insulators was no better than predicting none.", "caveats": ["By our own rule, a cell is partly crystallised if its cations' strongest Bragg peak is over half a perfect crystal's. Glassy ones have 0.15 to 0.4 of it, and some lie between.", "The hybrid's gaps of these glasses can miss those of real films by about 2 eV either way. Silica's is 9.9 eV against a measured 8.9 (Afanas'ev and Stesmans, 2000), and MgO's barriers on GaN are 2.3 eV for holes and 0.1 for electrons, against a measured 1.2 and 2.8 (Supardan and colleagues, 2019)."], "against_photoemission": "This very pair wasn't compared. In the check's Al₂Hf₂O₇ on 4H-SiC, the insulator's conduction edge over the channel's valence edge is 0.24 eV below one group's measured value, and the barrier for holes is 1.01 eV above one group's measured value. In the check's HfO₂ on 4H-SiC, the insulator's conduction edge over the channel's valence edge is 0.23 eV above one group's measured value, and the barrier for holes is 0.57 eV above one group's measured value. Nitrogen moves the valence edge, and this design may miss by another amount.", "quench_ps": 13.8, "partly_crystallised": false, "strongest_bragg_peak_of_the_cations": 0.285, "barriers_ev": {"electrons": -0.272, "holes": 1.443}, "r2scan_gap_at_one_k_point_ev": 1.718, "largest_force_left_ev_angstrom": 0.337, "structure_from_learned_potential": {"lattice_angstrom": [[9.228, 5.328, 0.0], [-9.228, 5.328, 0.0], [0.0, 0.0, 43.406]], "sites_fractional": [["Si", 0.9989, 0.4988, 0.6305], ["Si", 0.1691, 0.8325, 0.631], ["Si", 0.9977, 0.0006, 0.6327], ["Si", 0.1657, 0.334, 0.6324], ["Si", 0.3332, 0.6667, 0.6314], ["Si", 0.3358, 0.167, 0.6318], ["Si", 0.5019, 0.4983, 0.6311], ["Si", 0.6679, 0.8313, 0.6318], ["Si", 0.4973, 0.9961, 0.6321], ["Si", 0.6655, 0.3328, 0.6297], ["Si", 0.8341, 0.664, 0.6303], ["Si", 0.826, 0.1636, 0.6326], ["C", 0.1663, 0.665, 0.6165], ["C", 0.3336, 0.9995, 0.617], ["C", 0.1668, 0.1667, 0.6183], ["C", 0.334, 0.4997, 0.6177], ["C", 0.5008, 0.8322, 0.6173], ["C", 0.4997, 0.3328, 0.6161], ["C", 0.668, 0.6657, 0.6165], ["C", 0.8319, 0.0001, 0.6174], ["C", 0.662, 0.164, 0.6169], ["C", 0.8329, 0.4984, 0.6157], ["C", 0.0009, 0.8337, 0.6181], ["C", 0.9968, 0.3298, 0.6178], ["Si", 0.1667, 0.6664, 0.5732], ["Si", 0.3336, 0.0, 0.5735], ["Si", 0.1665, 0.1667, 0.5741], ["Si", 0.3334, 0.4999, 0.5737], ["Si", 0.5002, 0.8333, 0.5736], ["Si", 0.4998, 0.3332, 0.573], ["Si", 0.6668, 0.6665, 0.5732], ["Si", 0.833, 0.0002, 0.5738], ["Si", 0.6655, 0.1658, 0.5734], ["Si", 0.8331, 0.4998, 0.5728], ["Si", 0.0002, 0.8337, 0.5738], ["Si", 0.9992, 0.3323, 0.5738], ["C", 0.1667, 0.5, 0.559], ["C", 0.3333, 0.8333, 0.559], ["C", 0.1667, 1.0, 0.559], ["C", 0.3333, 0.3333, 0.559], ["C", 0.5, 0.6667, 0.559], ["C", 0.5, 0.1667, 0.559], ["C", 0.6667, 0.5, 0.559], ["C", 0.8333, 0.8333, 0.559], ["C", 0.6667, 1.0, 0.559], ["C", 0.8333, 0.3333, 0.559], ["C", 0.0, 0.6667, 0.559], ["C", 0.0, 0.1667, 0.559], ["Si", 0.1667, 0.5, 0.5153], ["Si", 0.3333, 0.8333, 0.5153], ["Si", 0.1667, 1.0, 0.5153], ["Si", 0.3333, 0.3333, 0.5153], ["Si", 0.5, 0.6667, 0.5153], ["Si", 0.5, 0.1667, 0.5153], ["Si", 0.6667, 0.5, 0.5153], ["Si", 0.8333, 0.8333, 0.5153], ["Si", 0.6667, 1.0, 0.5153], ["Si", 0.8333, 0.3333, 0.5153], ["Si", 0.0, 0.6667, 0.5153], ["Si", 0.0, 0.1667, 0.5153], ["C", 0.1667, 0.6667, 0.5008], ["C", 0.3333, 0.0, 0.5008], ["C", 0.1667, 0.1667, 0.5008], ["C", 0.3333, 0.5, 0.5008], ["C", 0.5, 0.8333, 0.5008], ["C", 0.5, 0.3333, 0.5008], ["C", 0.6667, 0.6667, 0.5008], ["C", 0.8333, 0.0, 0.5008], ["C", 0.6667, 0.1667, 0.5008], ["C", 0.8333, 0.5, 0.5008], ["C", 0.0, 0.8333, 0.5008], ["C", 0.0, 0.3333, 0.5008], ["Si", 0.1667, 0.6667, 0.4573], ["Si", 0.3333, 0.0, 0.4573], ["Si", 0.1667, 0.1667, 0.4573], ["Si", 0.3333, 0.5, 0.4573], ["Si", 0.5, 0.8333, 0.4573], ["Si", 0.5, 0.3333, 0.4573], ["Si", 0.6667, 0.6667, 0.4573], ["Si", 0.8333, 0.0, 0.4573], ["Si", 0.6667, 0.1667, 0.4573], ["Si", 0.8333, 0.5, 0.4573], ["Si", 0.0, 0.8333, 0.4573], ["Si", 0.0, 0.3333, 0.4573], ["C", 1.0, 0.5, 0.4429], ["C", 0.1667, 0.8333, 0.4429], ["C", 0.0, 0.0, 0.4429], ["C", 0.1667, 0.3333, 0.4429], ["C", 0.3333, 0.6667, 0.4429], ["C", 0.3333, 0.1667, 0.4429], ["C", 0.5, 0.5, 0.4429], ["C", 0.6667, 0.8333, 0.4429], ["C", 0.5, 1.0, 0.4429], ["C", 0.6667, 0.3333, 0.4429], ["C", 0.8333, 0.6667, 0.4429], ["C", 0.8333, 0.1667, 0.4429], ["Si", 1.0, 0.5, 0.3993], ["Si", 0.1667, 0.8333, 0.3993], ["Si", 0.0, 0.0, 0.3993], ["Si", 0.1667, 0.3333, 0.3993], ["Si", 0.3333, 0.6667, 0.3993], ["Si", 0.3333, 0.1667, 0.3993], ["Si", 0.5, 0.5, 0.3993], ["Si", 0.6667, 0.8333, 0.3993], ["Si", 0.5, 1.0, 0.3993], ["Si", 0.6667, 0.3333, 0.3993], ["Si", 0.8333, 0.6667, 0.3993], ["Si", 0.8333, 0.1667, 0.3993], ["C", 0.1667, 0.6667, 0.3848], ["C", 0.3333, 0.0, 0.3848], ["C", 0.1667, 0.1667, 0.3848], ["C", 0.3333, 0.5, 0.3848], ["C", 0.5, 0.8333, 0.3848], ["C", 0.5, 0.3333, 0.3848], ["C", 0.6667, 0.6667, 0.3848], ["C", 0.8333, 0.0, 0.3848], ["C", 0.6667, 0.1667, 0.3848], ["C", 0.8333, 0.5, 0.3848], ["C", 0.0, 0.8333, 0.3848], ["C", 0.0, 0.3333, 0.3848], ["H", 0.1667, 0.6667, 0.3601], ["H", 0.3333, 0.0, 0.3601], ["H", 0.1667, 0.1667, 0.3601], ["H", 0.3333, 0.5, 0.3601], ["H", 0.5, 0.8333, 0.3601], ["H", 0.5, 0.3333, 0.3601], ["H", 0.6667, 0.6667, 0.3601], ["H", 0.8333, 0.0, 0.3601], ["H", 0.6667, 0.1667, 0.3601], ["H", 0.8333, 0.5, 0.3601], ["H", 0.0, 0.8333, 0.3601], ["H", 0.0, 0.3333, 0.3601], ["Si", 0.0024, 0.5074, 0.9993], ["Si", 0.1705, 0.8436, 0.9988], ["Si", 0.002, 0.0074, 0.0001], ["Si", 0.1651, 0.3394, 0.0001], ["Si", 0.3373, 0.6755, 0.9999], ["Si", 0.3367, 0.175, 0.0016], ["Si", 0.4994, 0.5031, 0.9996], ["Si", 0.6678, 0.8381, 0.0002], ["Si", 0.5003, 0.004, 0.9991], ["Si", 0.6662, 0.3384, 0.9988], ["Si", 0.8343, 0.6733, 0.9985], ["Si", 0.8369, 0.1727, 0.9995], ["C", 0.1691, 0.6746, 0.0136], ["C", 0.3351, 0.0059, 0.0143], ["C", 0.1674, 0.1732, 0.0144], ["C", 0.3334, 0.5054, 0.0137], ["C", 0.502, 0.8388, 0.0144], ["C", 0.5024, 0.3392, 0.0152], ["C", 0.6667, 0.6697, 0.014], ["C", 0.8352, 0.005, 0.0145], ["C", 0.6679, 0.1712, 0.0129], ["C", 0.8346, 0.5051, 0.013], ["C", 0.0025, 0.8398, 0.0138], ["C", 0.0008, 0.3405, 0.0146], ["Si", 0.1669, 0.6682, 0.0576], ["Si", 0.3334, 0.0006, 0.0579], ["Si", 0.1664, 0.1677, 0.0581], ["Si", 0.3334, 0.501, 0.0577], ["Si", 0.5003, 0.8342, 0.0579], ["Si", 0.5009, 0.3346, 0.0582], ["Si", 0.6667, 0.6669, 0.0576], ["Si", 0.8337, 0.0007, 0.058], ["Si", 0.6668, 0.1674, 0.0573], ["Si", 0.8334, 0.5007, 0.0573], ["Si", 0.0004, 0.8343, 0.0576], ["Si", 0.0, 0.3347, 0.058], ["C", 0.1667, 0.5, 0.0724], ["C", 0.3333, 0.8333, 0.0724], ["C", 0.1667, 1.0, 0.0724], ["C", 0.3333, 0.3333, 0.0724], ["C", 0.5, 0.6667, 0.0724], ["C", 0.5, 0.1667, 0.0724], ["C", 0.6667, 0.5, 0.0724], ["C", 0.8333, 0.8333, 0.0724], ["C", 0.6667, 1.0, 0.0724], ["C", 0.8333, 0.3333, 0.0724], ["C", 0.0, 0.6667, 0.0724], ["C", 0.0, 0.1667, 0.0724], ["Si", 0.1667, 0.5, 0.116], ["Si", 0.3333, 0.8333, 0.116], ["Si", 0.1667, 1.0, 0.116], ["Si", 0.3333, 0.3333, 0.116], ["Si", 0.5, 0.6667, 0.116], ["Si", 0.5, 0.1667, 0.116], ["Si", 0.6667, 0.5, 0.116], ["Si", 0.8333, 0.8333, 0.116], ["Si", 0.6667, 1.0, 0.116], ["Si", 0.8333, 0.3333, 0.116], ["Si", 0.0, 0.6667, 0.116], ["Si", 0.0, 0.1667, 0.116], ["C", 0.1667, 0.6667, 0.1305], ["C", 0.3333, 0.0, 0.1305], ["C", 0.1667, 0.1667, 0.1305], ["C", 0.3333, 0.5, 0.1305], ["C", 0.5, 0.8333, 0.1305], ["C", 0.5, 0.3333, 0.1305], ["C", 0.6667, 0.6667, 0.1305], ["C", 0.8333, 0.0, 0.1305], ["C", 0.6667, 0.1667, 0.1305], ["C", 0.8333, 0.5, 0.1305], ["C", 0.0, 0.8333, 0.1305], ["C", 0.0, 0.3333, 0.1305], ["Si", 0.1667, 0.6667, 0.174], ["Si", 0.3333, 0.0, 0.174], ["Si", 0.1667, 0.1667, 0.174], ["Si", 0.3333, 0.5, 0.174], ["Si", 0.5, 0.8333, 0.174], ["Si", 0.5, 0.3333, 0.174], ["Si", 0.6667, 0.6667, 0.174], ["Si", 0.8333, 0.0, 0.174], ["Si", 0.6667, 0.1667, 0.174], ["Si", 0.8333, 0.5, 0.174], ["Si", 0.0, 0.8333, 0.174], ["Si", 0.0, 0.3333, 0.174], ["C", 1.0, 0.5, 0.1884], ["C", 0.1667, 0.8333, 0.1884], ["C", 0.0, 0.0, 0.1884], ["C", 0.1667, 0.3333, 0.1884], ["C", 0.3333, 0.6667, 0.1884], ["C", 0.3333, 0.1667, 0.1884], ["C", 0.5, 0.5, 0.1884], ["C", 0.6667, 0.8333, 0.1884], ["C", 0.5, 1.0, 0.1884], ["C", 0.6667, 0.3333, 0.1884], ["C", 0.8333, 0.6667, 0.1884], ["C", 0.8333, 0.1667, 0.1884], ["Si", 1.0, 0.5, 0.232], ["Si", 0.1667, 0.8333, 0.232], ["Si", 0.0, 0.0, 0.232], ["Si", 0.1667, 0.3333, 0.232], ["Si", 0.3333, 0.6667, 0.232], ["Si", 0.3333, 0.1667, 0.232], ["Si", 0.5, 0.5, 0.232], ["Si", 0.6667, 0.8333, 0.232], ["Si", 0.5, 1.0, 0.232], ["Si", 0.6667, 0.3333, 0.232], ["Si", 0.8333, 0.6667, 0.232], ["Si", 0.8333, 0.1667, 0.232], ["C", 0.1667, 0.6667, 0.2466], ["C", 0.3333, 0.0, 0.2466], ["C", 0.1667, 0.1667, 0.2466], ["C", 0.3333, 0.5, 0.2466], ["C", 0.5, 0.8333, 0.2466], ["C", 0.5, 0.3333, 0.2466], ["C", 0.6667, 0.6667, 0.2466], ["C", 0.8333, 0.0, 0.2466], ["C", 0.6667, 0.1667, 0.2466], ["C", 0.8333, 0.5, 0.2466], ["C", 0.0, 0.8333, 0.2466], ["C", 0.0, 0.3333, 0.2466], ["H", 0.1667, 0.6667, 0.2712], ["H", 0.3333, 0.0, 0.2712], ["H", 0.1667, 0.1667, 0.2712], ["H", 0.3333, 0.5, 0.2712], ["H", 0.5, 0.8333, 0.2712], ["H", 0.5, 0.3333, 0.2712], ["H", 0.6667, 0.6667, 0.2712], ["H", 0.8333, 0.0, 0.2712], ["H", 0.6667, 0.1667, 0.2712], ["H", 0.8333, 0.5, 0.2712], ["H", 0.0, 0.8333, 0.2712], ["H", 0.0, 0.3333, 0.2712], ["O", 0.4613, 0.9171, 0.7273], ["O", 0.3231, 0.9839, 0.8451], ["O", 0.4731, 0.7656, 0.901], ["Hf", 0.4344, 0.7472, 0.7565], ["Ti", 0.306, 0.8085, 0.6956], ["Ti", 0.471, 0.0892, 0.7597], ["O", 0.9207, 0.4819, 0.7283], ["O", 0.9854, 0.5006, 0.668], ["Hf", 0.2067, 0.0654, 0.9296], ["Hf", 0.3117, 0.818, 0.8177], ["Ti", 0.2377, 0.4491, 0.7059], ["O", 0.8888, 0.6011, 0.8942], ["O", 0.3379, 0.6817, 0.9614], ["O", 0.4106, 0.2193, 0.9077], ["O", 0.1653, 0.807, 0.7289], ["O", 0.7902, 0.0757, 0.7939], ["O", 0.0116, 0.356, 0.9062], ["O", 0.3283, 0.6726, 0.6693], ["N", 0.5851, 0.7233, 0.7902], ["Ti", 0.7364, 0.3907, 0.7524], ["Ti", 0.7396, 0.6155, 0.8762], ["O", 0.2816, 0.4914, 0.8954], ["N", 0.3656, 0.1679, 0.7422], ["Hf", 0.4882, 0.2949, 0.7033], ["Hf", 0.4733, 0.1361, 0.8708], ["Hf", 0.6655, 0.6632, 0.6977], ["O", 0.4896, 0.9794, 0.6705], ["O", 0.4871, 0.4879, 0.9618], ["O", 0.2613, 0.6336, 0.7225], ["O", 0.8576, 0.1823, 0.9625], ["N", 0.8467, 0.6904, 0.9593], ["O", 0.0003, 0.7115, 0.7749], ["Ti", 0.1002, 0.6357, 0.7521], ["Ti", 0.9801, 0.1962, 0.9301], ["Hf", 0.9976, 0.6772, 0.9323], ["O", 0.166, 0.3481, 0.67], ["O", 0.8977, 0.8833, 0.7855], ["N", 0.9963, 0.2414, 0.8308], ["Ti", 0.8323, 0.4909, 0.6911], ["Hf", 0.8263, 0.8476, 0.9356], ["O", 0.4846, 0.9895, 0.9618], ["O", 0.1063, 0.7512, 0.8318], ["O", 0.1771, 0.8572, 0.9598], ["O", 0.8298, 0.6476, 0.6688], ["N", 0.2417, 0.6667, 0.7809], ["Ti", 0.9188, 0.9913, 0.7097], ["O", 0.9428, 0.4547, 0.8419], ["O", 0.0075, 0.0184, 0.9613], ["O", 0.7116, 0.5563, 0.7829], ["Ti", 0.4033, 0.6309, 0.868], ["O", 0.0176, 0.5237, 0.9607], ["O", 0.6558, 0.1748, 0.8473], ["O", 0.6172, 0.2362, 0.7835], ["O", 0.275, 0.4103, 0.8407], ["O", 0.3584, 0.178, 0.6688], ["O", 0.1823, 0.6819, 0.9135], ["Hf", 0.0997, 0.8873, 0.8637], ["O", 0.6749, 0.8418, 0.9628], ["O", 0.5483, 0.0277, 0.8983], ["N", 0.6802, 0.4843, 0.7201], ["O", 0.3407, 0.1859, 0.964], ["Ti", 0.2524, 0.245, 0.8248], ["O", 0.6521, 0.3425, 0.961], ["O", 0.0192, 0.8751, 0.9103], ["Hf", 0.0949, 0.4172, 0.8606], ["O", 0.6721, 0.8184, 0.6693], ["O", 0.7234, 0.7726, 0.8955], ["O", 0.153, 0.3453, 0.9618], ["Ti", 0.5249, 0.3689, 0.9368], ["Ti", 0.7443, 0.7351, 0.7646], ["O", 0.43, 0.2784, 0.8374], ["O", 0.5014, 0.9244, 0.7868], ["O", 0.7715, 0.0267, 0.7232], ["O", 0.5565, 0.682, 0.7324], ["Hf", 0.5439, 0.4938, 0.8151], ["O", 0.1312, 0.3438, 0.7368], ["O", 0.3654, 0.3709, 0.7869], ["O", 0.2768, 0.9577, 0.9004], ["O", 0.2495, 0.6307, 0.8484], ["O", 0.6714, 0.3417, 0.6681], ["O", 0.5017, 0.8421, 0.8435], ["O", 0.8912, 0.7572, 0.8475], ["O", 0.1332, 0.1306, 0.7886], ["Hf", 0.3811, 0.8694, 0.9258], ["O", 0.5154, 0.4975, 0.6688], ["O", 0.9864, 0.0013, 0.67], ["O", 0.6143, 0.4834, 0.905], ["O", 0.3679, 0.3918, 0.7186], ["Hf", 0.9055, 0.6025, 0.8174], ["O", 0.7942, 0.1528, 0.6697], ["Ti", 0.2498, 0.2611, 0.7525], ["Hf", 0.1934, 0.517, 0.9337], ["Hf", 0.6642, 0.9317, 0.8822], ["O", 0.7805, 0.9481, 0.8431], ["O", 0.1069, 0.0619, 0.8452], ["Hf", 0.1027, 0.9286, 0.7619], ["O", 0.8315, 0.0368, 0.911], ["O", 0.5539, 0.6118, 0.8517], ["O", 0.706, 0.491, 0.8401], ["O", 0.1265, 0.1771, 0.9119], ["O", 0.1899, 0.8326, 0.6685], ["O", 0.0889, 0.074, 0.7319], ["O", 0.2847, 0.9601, 0.7834], ["Hf", 0.8076, 0.2602, 0.8156], ["Ti", 0.637, 0.8951, 0.8106], ["N", 0.8479, 0.8062, 0.7253], ["Ti", 0.947, 0.0634, 0.8167], ["Ti", 0.6555, 0.0724, 0.702], ["N", 0.6291, 0.2116, 0.7246], ["O", 0.8789, 0.434, 0.7856]]}, "structure_after_r2scan": {"lattice_angstrom": [[9.228, 5.328, 0.0], [-9.228, 5.328, 0.0], [0.0, 0.0, 43.406]], "sites_fractional": [["Si", 0.9981, 0.4968, 0.6306], ["Si", 0.1683, 0.8306, 0.6314], ["Si", 0.9968, 0.9975, 0.6329], ["Si", 0.1642, 0.3311, 0.6327], ["Si", 0.3324, 0.6652, 0.6307], ["Si", 0.3344, 0.1642, 0.632], ["Si", 0.4994, 0.4947, 0.6313], ["Si", 0.6663, 0.8283, 0.6319], ["Si", 0.4964, 0.9936, 0.6321], ["Si", 0.6644, 0.3298, 0.6298], ["Si", 0.8329, 0.6607, 0.6303], ["Si", 0.8255, 0.1611, 0.6326], ["C", 0.1652, 0.6634, 0.6165], ["C", 0.3327, 0.9973, 0.6171], ["C", 0.1657, 0.1643, 0.6186], ["C", 0.3324, 0.4973, 0.6179], ["C", 0.5006, 0.8306, 0.6171], ["C", 0.4986, 0.3302, 0.6163], ["C", 0.6664, 0.6628, 0.6169], ["C", 0.8311, 0.9974, 0.6177], ["C", 0.6615, 0.1617, 0.6171], ["C", 0.8319, 0.4959, 0.6158], ["C", 0.9999, 0.8311, 0.6183], ["C", 0.9963, 0.328, 0.6181], ["Si", 0.1664, 0.6661, 0.5732], ["Si", 0.3335, 0.9997, 0.5736], ["Si", 0.1663, 0.1663, 0.5742], ["Si", 0.3331, 0.4994, 0.5738], ["Si", 0.5004, 0.8332, 0.5736], ["Si", 0.4997, 0.3328, 0.5732], ["Si", 0.6666, 0.666, 0.5734], ["Si", 0.8329, 0.9997, 0.5739], ["Si", 0.6653, 0.1653, 0.5735], ["Si", 0.8329, 0.4993, 0.5728], ["Si", 0.0001, 0.8331, 0.5739], ["Si", 0.9991, 0.3319, 0.5739], ["C", 0.1667, 0.5, 0.559], ["C", 0.3333, 0.8333, 0.559], ["C", 0.1667, 1.0, 0.559], ["C", 0.3333, 0.3333, 0.559], ["C", 0.5, 0.6667, 0.559], ["C", 0.5, 0.1667, 0.559], ["C", 0.6667, 0.5, 0.559], ["C", 0.8333, 0.8333, 0.559], ["C", 0.6667, 1.0, 0.559], ["C", 0.8333, 0.3333, 0.559], ["C", 0.0, 0.6667, 0.559], ["C", 0.0, 0.1667, 0.559], ["Si", 0.1667, 0.5, 0.5153], ["Si", 0.3333, 0.8333, 0.5153], ["Si", 0.1667, 1.0, 0.5153], ["Si", 0.3333, 0.3333, 0.5153], ["Si", 0.5, 0.6667, 0.5153], ["Si", 0.5, 0.1667, 0.5153], ["Si", 0.6667, 0.5, 0.5153], ["Si", 0.8333, 0.8333, 0.5153], ["Si", 0.6667, 1.0, 0.5153], ["Si", 0.8333, 0.3333, 0.5153], ["Si", 0.0, 0.6667, 0.5153], ["Si", 0.0, 0.1667, 0.5153], ["C", 0.1667, 0.6667, 0.5008], ["C", 0.3333, 0.0, 0.5008], ["C", 0.1667, 0.1667, 0.5008], ["C", 0.3333, 0.5, 0.5008], ["C", 0.5, 0.8333, 0.5008], ["C", 0.5, 0.3333, 0.5008], ["C", 0.6667, 0.6667, 0.5008], ["C", 0.8333, 0.0, 0.5008], ["C", 0.6667, 0.1667, 0.5008], ["C", 0.8333, 0.5, 0.5008], ["C", 0.0, 0.8333, 0.5008], ["C", 0.0, 0.3333, 0.5008], ["Si", 0.1667, 0.6667, 0.4573], ["Si", 0.3333, 0.0, 0.4573], ["Si", 0.1667, 0.1667, 0.4573], ["Si", 0.3333, 0.5, 0.4573], ["Si", 0.5, 0.8333, 0.4573], ["Si", 0.5, 0.3333, 0.4573], ["Si", 0.6667, 0.6667, 0.4573], ["Si", 0.8333, 0.0, 0.4573], ["Si", 0.6667, 0.1667, 0.4573], ["Si", 0.8333, 0.5, 0.4573], ["Si", 0.0, 0.8333, 0.4573], ["Si", 0.0, 0.3333, 0.4573], ["C", 1.0, 0.5, 0.4429], ["C", 0.1667, 0.8333, 0.4429], ["C", 0.0, 0.0, 0.4429], ["C", 0.1667, 0.3333, 0.4429], ["C", 0.3333, 0.6667, 0.4429], ["C", 0.3333, 0.1667, 0.4429], ["C", 0.5, 0.5, 0.4429], ["C", 0.6667, 0.8333, 0.4429], ["C", 0.5, 1.0, 0.4429], ["C", 0.6667, 0.3333, 0.4429], ["C", 0.8333, 0.6667, 0.4429], ["C", 0.8333, 0.1667, 0.4429], ["Si", 1.0, 0.5, 0.3993], ["Si", 0.1667, 0.8333, 0.3993], ["Si", 0.0, 0.0, 0.3993], ["Si", 0.1667, 0.3333, 0.3993], ["Si", 0.3333, 0.6667, 0.3993], ["Si", 0.3333, 0.1667, 0.3993], ["Si", 0.5, 0.5, 0.3993], ["Si", 0.6667, 0.8333, 0.3993], ["Si", 0.5, 1.0, 0.3993], ["Si", 0.6667, 0.3333, 0.3993], ["Si", 0.8333, 0.6667, 0.3993], ["Si", 0.8333, 0.1667, 0.3993], ["C", 0.1667, 0.6667, 0.3848], ["C", 0.3333, 0.0, 0.3848], ["C", 0.1667, 0.1667, 0.3848], ["C", 0.3333, 0.5, 0.3848], ["C", 0.5, 0.8333, 0.3848], ["C", 0.5, 0.3333, 0.3848], ["C", 0.6667, 0.6667, 0.3848], ["C", 0.8333, 0.0, 0.3848], ["C", 0.6667, 0.1667, 0.3848], ["C", 0.8333, 0.5, 0.3848], ["C", 0.0, 0.8333, 0.3848], ["C", 0.0, 0.3333, 0.3848], ["H", 0.1667, 0.6667, 0.3601], ["H", 0.3333, 0.0, 0.3601], ["H", 0.1667, 0.1667, 0.3601], ["H", 0.3333, 0.5, 0.3601], ["H", 0.5, 0.8333, 0.3601], ["H", 0.5, 0.3333, 0.3601], ["H", 0.6667, 0.6667, 0.3601], ["H", 0.8333, 0.0, 0.3601], ["H", 0.6667, 0.1667, 0.3601], ["H", 0.8333, 0.5, 0.3601], ["H", 0.0, 0.8333, 0.3601], ["H", 0.0, 0.3333, 0.3601], ["Si", 0.0018, 0.5043, 0.9995], ["Si", 0.1701, 0.8404, 0.9994], ["Si", 0.0005, 0.0047, 0.9999], ["Si", 0.1646, 0.3363, 0.0001], ["Si", 0.3373, 0.6723, 0.0], ["Si", 0.3357, 0.1719, 0.0016], ["Si", 0.5004, 0.5001, 0.9991], ["Si", 0.6675, 0.8356, 0.0001], ["Si", 0.4995, 0.001, 0.0002], ["Si", 0.6652, 0.3339, 0.9996], ["Si", 0.8338, 0.6707, 0.9983], ["Si", 0.8357, 0.1696, 0.9997], ["C", 0.1689, 0.6717, 0.0137], ["C", 0.3344, 0.0038, 0.0147], ["C", 0.1667, 0.1705, 0.0143], ["C", 0.3341, 0.5026, 0.0134], ["C", 0.5017, 0.8358, 0.0147], ["C", 0.5017, 0.3365, 0.0152], ["C", 0.6662, 0.6674, 0.0138], ["C", 0.8343, 0.0025, 0.0145], ["C", 0.6676, 0.1682, 0.0135], ["C", 0.8339, 0.5023, 0.0131], ["C", 0.0018, 0.8375, 0.0137], ["C", 0.0002, 0.3377, 0.0146], ["Si", 0.1669, 0.6676, 0.0576], ["Si", 0.3332, 0.0003, 0.0581], ["Si", 0.1662, 0.1671, 0.058], ["Si", 0.3336, 0.5004, 0.0576], ["Si", 0.5003, 0.8335, 0.058], ["Si", 0.5006, 0.3341, 0.0582], ["Si", 0.6665, 0.6663, 0.0575], ["Si", 0.8335, 0.0002, 0.0579], ["Si", 0.6668, 0.1669, 0.0575], ["Si", 0.8333, 0.5003, 0.0573], ["Si", 0.0003, 0.8341, 0.0575], ["Si", 0.9999, 0.3342, 0.0579], ["C", 0.1667, 0.5, 0.0724], ["C", 0.3333, 0.8333, 0.0724], ["C", 0.1667, 1.0, 0.0724], ["C", 0.3333, 0.3333, 0.0724], ["C", 0.5, 0.6667, 0.0724], ["C", 0.5, 0.1667, 0.0724], ["C", 0.6667, 0.5, 0.0724], ["C", 0.8333, 0.8333, 0.0724], ["C", 0.6667, 1.0, 0.0724], ["C", 0.8333, 0.3333, 0.0724], ["C", 0.0, 0.6667, 0.0724], ["C", 0.0, 0.1667, 0.0724], ["Si", 0.1667, 0.5, 0.116], ["Si", 0.3333, 0.8333, 0.116], ["Si", 0.1667, 1.0, 0.116], ["Si", 0.3333, 0.3333, 0.116], ["Si", 0.5, 0.6667, 0.116], ["Si", 0.5, 0.1667, 0.116], ["Si", 0.6667, 0.5, 0.116], ["Si", 0.8333, 0.8333, 0.116], ["Si", 0.6667, 1.0, 0.116], ["Si", 0.8333, 0.3333, 0.116], ["Si", 0.0, 0.6667, 0.116], ["Si", 0.0, 0.1667, 0.116], ["C", 0.1667, 0.6667, 0.1305], ["C", 0.3333, 0.0, 0.1305], ["C", 0.1667, 0.1667, 0.1305], ["C", 0.3333, 0.5, 0.1305], ["C", 0.5, 0.8333, 0.1305], ["C", 0.5, 0.3333, 0.1305], ["C", 0.6667, 0.6667, 0.1305], ["C", 0.8333, 0.0, 0.1305], ["C", 0.6667, 0.1667, 0.1305], ["C", 0.8333, 0.5, 0.1305], ["C", 0.0, 0.8333, 0.1305], ["C", 0.0, 0.3333, 0.1305], ["Si", 0.1667, 0.6667, 0.174], ["Si", 0.3333, 0.0, 0.174], ["Si", 0.1667, 0.1667, 0.174], ["Si", 0.3333, 0.5, 0.174], ["Si", 0.5, 0.8333, 0.174], ["Si", 0.5, 0.3333, 0.174], ["Si", 0.6667, 0.6667, 0.174], ["Si", 0.8333, 0.0, 0.174], ["Si", 0.6667, 0.1667, 0.174], ["Si", 0.8333, 0.5, 0.174], ["Si", 0.0, 0.8333, 0.174], ["Si", 0.0, 0.3333, 0.174], ["C", 1.0, 0.5, 0.1884], ["C", 0.1667, 0.8333, 0.1884], ["C", 0.0, 0.0, 0.1884], ["C", 0.1667, 0.3333, 0.1884], ["C", 0.3333, 0.6667, 0.1884], ["C", 0.3333, 0.1667, 0.1884], ["C", 0.5, 0.5, 0.1884], ["C", 0.6667, 0.8333, 0.1884], ["C", 0.5, 1.0, 0.1884], ["C", 0.6667, 0.3333, 0.1884], ["C", 0.8333, 0.6667, 0.1884], ["C", 0.8333, 0.1667, 0.1884], ["Si", 1.0, 0.5, 0.232], ["Si", 0.1667, 0.8333, 0.232], ["Si", 0.0, 0.0, 0.232], ["Si", 0.1667, 0.3333, 0.232], ["Si", 0.3333, 0.6667, 0.232], ["Si", 0.3333, 0.1667, 0.232], ["Si", 0.5, 0.5, 0.232], ["Si", 0.6667, 0.8333, 0.232], ["Si", 0.5, 1.0, 0.232], ["Si", 0.6667, 0.3333, 0.232], ["Si", 0.8333, 0.6667, 0.232], ["Si", 0.8333, 0.1667, 0.232], ["C", 0.1667, 0.6667, 0.2466], ["C", 0.3333, 0.0, 0.2466], ["C", 0.1667, 0.1667, 0.2466], ["C", 0.3333, 0.5, 0.2466], ["C", 0.5, 0.8333, 0.2466], ["C", 0.5, 0.3333, 0.2466], ["C", 0.6667, 0.6667, 0.2466], ["C", 0.8333, 0.0, 0.2466], ["C", 0.6667, 0.1667, 0.2466], ["C", 0.8333, 0.5, 0.2466], ["C", 0.0, 0.8333, 0.2466], ["C", 0.0, 0.3333, 0.2466], ["H", 0.1667, 0.6667, 0.2712], ["H", 0.3333, 0.0, 0.2712], ["H", 0.1667, 0.1667, 0.2712], ["H", 0.3333, 0.5, 0.2712], ["H", 0.5, 0.8333, 0.2712], ["H", 0.5, 0.3333, 0.2712], ["H", 0.6667, 0.6667, 0.2712], ["H", 0.8333, 0.0, 0.2712], ["H", 0.6667, 0.1667, 0.2712], ["H", 0.8333, 0.5, 0.2712], ["H", 0.0, 0.8333, 0.2712], ["H", 0.0, 0.3333, 0.2712], ["O", 0.4618, 0.8998, 0.7274], ["O", 0.3191, 0.9536, 0.8477], ["O", 0.49, 0.7811, 0.9007], ["Hf", 0.4334, 0.7264, 0.7562], ["Ti", 0.3063, 0.8007, 0.6947], ["Ti", 0.4724, 0.0667, 0.7596], ["O", 0.9156, 0.4616, 0.7281], ["O", 0.9852, 0.4984, 0.6682], ["Hf", 0.2024, 0.0639, 0.9294], ["Hf", 0.3095, 0.7969, 0.818], ["Ti", 0.2293, 0.4226, 0.7081], ["O", 0.9249, 0.6258, 0.8907], ["O", 0.3386, 0.6758, 0.9615], ["O", 0.4012, 0.2164, 0.9071], ["O", 0.1668, 0.7865, 0.7295], ["O", 0.7887, 0.0504, 0.7942], ["O", 0.0143, 0.3511, 0.9064], ["O", 0.3305, 0.6764, 0.6686], ["N", 0.5822, 0.6955, 0.7908], ["Ti", 0.7361, 0.3713, 0.752], ["Ti", 0.7427, 0.5995, 0.8755], ["O", 0.2948, 0.4915, 0.8967], ["N", 0.3659, 0.1467, 0.7425], ["Hf", 0.4862, 0.2786, 0.7036], ["Hf", 0.459, 0.1205, 0.8723], ["Hf", 0.6624, 0.6543, 0.6964], ["O", 0.4882, 0.9756, 0.6709], ["O", 0.4955, 0.4831, 0.9611], ["O", 0.261, 0.6101, 0.7223], ["O", 0.8541, 0.1761, 0.9625], ["N", 0.8468, 0.6857, 0.9591], ["O", 0.0005, 0.6868, 0.7749], ["Ti", 0.1011, 0.6114, 0.7521], ["Ti", 0.9715, 0.1855, 0.9298], ["Hf", 0.0023, 0.6771, 0.9333], ["O", 0.163, 0.3402, 0.6705], ["O", 0.8934, 0.8562, 0.7849], ["N", 0.9776, 0.2062, 0.8345], ["Ti", 0.831, 0.4838, 0.6913], ["Hf", 0.8185, 0.8377, 0.9343], ["O", 0.4843, 0.9859, 0.9631], ["O", 0.1037, 0.7187, 0.8331], ["O", 0.1764, 0.8509, 0.9604], ["O", 0.8258, 0.6404, 0.6689], ["N", 0.2409, 0.6435, 0.7808], ["Ti", 0.9216, 0.9753, 0.7104], ["O", 0.9438, 0.4271, 0.8415], ["O", 0.0035, 0.0148, 0.9611], ["O", 0.7117, 0.5316, 0.7828], ["Ti", 0.4196, 0.6324, 0.8701], ["O", 0.0175, 0.5199, 0.9609], ["O", 0.6559, 0.128, 0.8503], ["O", 0.6154, 0.2106, 0.7842], ["O", 0.2563, 0.3551, 0.8429], ["O", 0.3542, 0.171, 0.6691], ["O", 0.1882, 0.6788, 0.914], ["Hf", 0.0847, 0.8469, 0.8653], ["O", 0.6744, 0.8374, 0.9627], ["O", 0.5478, 0.0385, 0.9023], ["N", 0.6784, 0.4692, 0.7206], ["O", 0.3387, 0.1807, 0.9639], ["Ti", 0.2524, 0.2056, 0.8253], ["O", 0.649, 0.3291, 0.9618], ["O", 0.019, 0.874, 0.9119], ["Hf", 0.1, 0.3946, 0.8608], ["O", 0.6673, 0.8129, 0.6697], ["O", 0.7198, 0.7365, 0.896], ["O", 0.1522, 0.3405, 0.962], ["Ti", 0.529, 0.3586, 0.9367], ["Ti", 0.742, 0.7098, 0.764], ["O", 0.4358, 0.2492, 0.8376], ["O", 0.4995, 0.8998, 0.7867], ["O", 0.7758, 0.0138, 0.7227], ["O", 0.5605, 0.6656, 0.7331], ["Hf", 0.5449, 0.4669, 0.8154], ["O", 0.1246, 0.3156, 0.7389], ["O", 0.3657, 0.3423, 0.7882], ["O", 0.2767, 0.9531, 0.9019], ["O", 0.2603, 0.6039, 0.8473], ["O", 0.6698, 0.3358, 0.6683], ["O", 0.501, 0.825, 0.8433], ["O", 0.8833, 0.7322, 0.8441], ["O", 0.13, 0.1053, 0.7895], ["Hf", 0.3833, 0.8652, 0.9277], ["O", 0.5093, 0.4902, 0.6692], ["O", 0.9855, 0.9938, 0.6703], ["O", 0.6444, 0.4532, 0.9048], ["O", 0.3645, 0.371, 0.7202], ["Hf", 0.9051, 0.5747, 0.817], ["O", 0.794, 0.1494, 0.6699], ["Ti", 0.2496, 0.2355, 0.7538], ["Hf", 0.1926, 0.5099, 0.9337], ["Hf", 0.6609, 0.9635, 0.8787], ["O", 0.7728, 0.919, 0.8434], ["O", 0.1025, 0.0284, 0.8459], ["Hf", 0.0997, 0.902, 0.7618], ["O", 0.8251, 0.0241, 0.9094], ["O", 0.5446, 0.5774, 0.8527], ["O", 0.7062, 0.4612, 0.8396], ["O", 0.121, 0.1741, 0.9115], ["O", 0.1887, 0.8296, 0.6691], ["O", 0.0904, 0.0518, 0.7329], ["O", 0.2821, 0.9379, 0.7846], ["Hf", 0.805, 0.2345, 0.8163], ["Ti", 0.6359, 0.8684, 0.8104], ["N", 0.8477, 0.7883, 0.7249], ["Ti", 0.9402, 0.0365, 0.8183], ["Ti", 0.658, 0.0593, 0.7015], ["N", 0.6286, 0.1937, 0.725], ["O", 0.8776, 0.4064, 0.7853]]}, "definitions": "The barrier for holes is the channel's valence edge less the insulator's, and that for electrons is the insulator's conduction edge less the channel's. By our own rule, the glass's valence edge passes over one filled level for every 20 anions, which in oxides usually puts it 0.2 to 0.7 eV under the highest, and with nitrogen can put it further. Its conduction edge passes over up to as many empty levels that are spread over fewer than ten atoms.", "run_times": ["r²SCAN and HSE06 on the channel's crystal (8 atoms): 8 s on 16 vCPUs (Intel Xeon).", "melt, quench and vibrations of the glass with PET-MAD, 6 runs (99 atoms): 1,106 to 1,254 s each on 4 vCPUs (Intel Xeon).", "r²SCAN relaxation of the glass in the DFT code, 6 runs (99 atoms): 275 to 883 s each on 16 vCPUs (AMD EPYC, Intel Xeon).", "levels of the glass in the DFT code, once with HSE06 and twice with dielectric-dependent PBE0, 6 runs (99 atoms): 352 to 771 s each on 16 vCPUs (AMD EPYC).", "melt and quench of the insulator on the channel with PET-MAD, 10 runs (278 atoms): 705 to 2,109 s each on 16 vCPUs (AMD EPYC, Intel Xeon).", "r²SCAN relaxation of the stack in the DFT code, 10 runs (374 atoms): 266 to 608 s each on 16 vCPUs (AMD EPYC)."]}